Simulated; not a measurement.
{"formula": "Ca5LaIn4", "space_group": "P4/mmm", "property": "Bader charges", "method": {"name": "r²SCAN, with Bader's analysis of the density", "program": "our DFT code", "known_error": "In our tests on over 100 crystals, our DFT code's and VASP's mean charges of an element differed by 0.01 e in the median, and by about 0.3 e at most, in perchlorates, where our DFT code's match a calculation with all the electrons."}, "notes": ["Sites are numbered by element in the order of the structure's list, and are given only where an element's atoms differ by 0.05 e or more.", "A Bader charge is not an oxidation state: in a salt it's usually smaller, and in an alloy it also counts how the atoms share the space.", "Our own script averages the atoms' charges, and gives any maximum of the density on a bond between two like atoms of a non-metal or metalloid to those atoms.", "Electrons between the atoms, as in an electride, count as an atom's unless the density has a maximum there."], "caution": "The crystal's structure or ground state is in some doubt; see the notes after the results.", "structure": {"cell": {"a": 3.765, "c": 21.775}, "sites": [["Ca", "1a", 0, 0, 0], ["Ca", "2g", 0, 0, 0.1823], ["Ca", "2g", 0, 0, 0.3637], ["La", "1d", 0.5, 0.5, 0.5], ["In", "2h", 0.5, 0.5, 0.0916], ["In", "2h", 0.5, 0.5, 0.2748]], "relaxed_in": "r²SCAN", "starting_structure": "a calculated one from the Alexandria database"}, "values": {"mean_charges_e": {"Ca": 1.26, "La": -0.63, "In": -1.42}, "charges_of_unlike_sites_e": {"Ca1": 1.31, "Ca2": 1.3, "Ca3": 1.19, "In1": -1.31, "In2": -1.52}, "mean_basin_volumes_Å3": {"Ca": 16.6, "La": 55.6, "In": 42.6}}, "ground_state": {"method": "r²SCAN", "program": "our DFT code", "energy_above_hull_meV_per_atom": 103, "magnetic_order": "antiferromagnetic", "kind_of_order_is_decided_in_this_method": false}, "notes_on_the_results": {"notes": ["The remaining notes are on the crystal's structure and ground state.", "The magnetic order is undecided, since the lowest states are too close to rank with confidence. DFT often gives a metal weak moments that the real one lacks, so this one's may not be real."]}, "run_times": {"this_property": ["Our DFT code, r²SCAN single point with Bader charges (20 atoms, 196 k-points, spin-polarised): 1.8 min on 16 vCPUs (AMD EPYC)."]}}